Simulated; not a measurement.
{"formula": "MnCo6Al5", "space_group": "Cmmm", "property": "electric field gradients and quadrupole couplings", "method": {"name": "r²SCAN", "program": "dft", "known_error": "In our tests on 74 crystals, none a known magnet or with a U, 83 quadrupole couplings lay typically 10% from the measured ones, but small ones can be far off, and in four salts with nearly degenerate d orbitals Fe's Mössbauer splittings were mostly 1.6 to 3 times too large."}, "notes": ["The gradients are for atoms at rest. Vzz is the tensor's principal value of largest size. A coupling is the size of eQVzz/h, for the isotope's tabulated quadrupole moment Q (Stone, IAEA, INDC(NDS)-0833, 2021). A site's number counts its element's sites in the structure's order.", "The gradients are those of the magnetic state, whose order, uneven filling of the orbitals or slight distortion can give a site a gradient or an asymmetry that the structure's symmetry forbids. Where it makes a site's atoms differ, the largest is given. An NQR line leaves out the hyperfine field of that order, which would split it.", "The remaining notes are on the crystal's structure and ground state.", "r²SCAN puts the magnetic metals Cr, Fe and Co too low in energy beside many of their compounds, so one that has been made can seem unstable, most of all where that element is among its competing phases.", "r²SCAN can give a metal moments that are too large, or that the real one lacks, and can choose the wrong order."], "caution": "Some of these results are doubtful; see the notes after them.", "structure": {"cell": {"a": 4.037, "b": 12.124, "c": 5.604}, "sites": [["Mn", "2a", 0, 0, 0], ["Co", "4l", 0, 0.5, 0.2526], ["Co", "8n", 0, 0.1671, 0.2502], ["Al", "2d", 0, 0, 0.5], ["Al", "4i", 0, 0.3349, 0], ["Al", "4j", 0, 0.3329, 0.5]], "relaxed_in": "r²SCAN", "starting_structure": "a calculated one from the Alexandria database"}, "values": {"sites": {"Mn": {"Vzz_1e21_V_per_m2": -1.09, "asymmetry": 0.35, "isotope": "55Mn", "quadrupole_coupling_size_MHz": 8.73, "highest_NQR_line_MHz": 2.56}, "Co1": {"Vzz_1e21_V_per_m2": -0.77, "asymmetry": 0.07, "isotope": "59Co", "quadrupole_coupling_size_MHz": 7.82, "highest_NQR_line_MHz": 1.67}, "Co2": {"Vzz_1e21_V_per_m2": 0.8, "asymmetry": 0.03, "isotope": "59Co", "quadrupole_coupling_size_MHz": 8.1, "highest_NQR_line_MHz": 1.74}, "Al1": {"Vzz_1e21_V_per_m2": -0.49, "asymmetry": 0.81, "Vzz_axis": "along c", "isotope": "27Al", "quadrupole_coupling_size_MHz": 1.74, "highest_NQR_line_MHz": 0.476}, "Al2": {"Vzz_1e21_V_per_m2": 0.28, "asymmetry": 0.78, "Vzz_axis": "along c", "isotope": "27Al", "quadrupole_coupling_size_MHz": 0.993, "highest_NQR_line_MHz": 0.272}, "Al3": {"Vzz_1e21_V_per_m2": 0.19, "asymmetry": 0.64, "Vzz_axis": "along c", "isotope": "27Al", "quadrupole_coupling_size_MHz": 0.671, "highest_NQR_line_MHz": 0.188}}}, "ground_state": {"method": "r²SCAN", "program": "dft", "energy_above_hull_meV_per_atom": 16, "magnetic_order": "antiferromagnetic"}, "notes_on_the_results": {"notes": ["By Löwdin's projections, Al1's p orbital along the axis of Vzz holds 0.94 electrons, and the two across it 0.81 each on average; Al2's p orbital along the axis of Vzz holds 0.78 electrons, and the two across it 0.86 each on average; Al3's p orbital along the axis of Vzz holds 0.80 electrons, and the two across it 0.82 each on average. These counts move charge from anions to cations, so they compare only between sites with like neighbours, and to about 0.03 electron. In our tests an imbalance of under 0.2 electron followed the gradient poorly.", "At Mn, Co1 and Co2, a coarser mesh of k-points may change the gradient by up to a quarter, or by 0.04 × 10²¹ V/m² where it is small.", "Where the asymmetry is near 1, Vzz's sign and axis say little."]}, "run_times": {"this_property": ["r²SCAN single point with electric field gradients, 2 runs (24 atoms, spin-polarised): 80 s (288 k-points) and 2.1 min (800 k-points) on 16 vCPUs (AMD EPYC).", "r²SCAN single point (24 atoms, 288 k-points, spin-polarised): 1.7 min on 16 vCPUs (AMD EPYC).", "Together these used 82 vCPU-minutes."]}}